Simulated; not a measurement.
{"formula": "Sc6NiRh5", "space_group": "Immm", "property": "optical response and colour of a metal", "method": {"name": "r²SCAN", "program": "dft", "known_error": "In our tests on 21 metals, its reflectance near 633 nm missed the measured one by 4 percentage points in the median, but by 19 to 28 in copper, TiN and AuAl₂, and in an earlier test by 38 in VN."}, "notes": ["The spectrum is that of independent particles, without local fields or spin–orbit coupling. The free electrons' damping isn't calculated, but taken as 0.1 eV. The transitions between bands are smeared by 0.1 eV, and their lifetimes, which would smooth peaks and dips, are left out.", "A reflectance is a flat surface's at normal incidence, and the colour is that of its mirror reflection in daylight. They and ε are means over polarisations. The film is free-standing and has that mean ε, and the sunlight is AM1.5G. The sphere is far smaller than the wavelength, and a value for a range is a mean over photon energy. The dip is the lowest clear local minimum from 390 to 750 nm, and its place is only rough.", "The lowest plasmon is taken as the first energy at which ε₁ rises through zero with an ε₂ under 2, or under 5 if that zero is sharp. The strongest peak of energy loss can lie far higher. Over 8 eV ε₁ often grazes zero, so the plasmon can be many eV wide, and another zero could have counted. Its energy hasn't been tested against measurement."], "structure": {"cell": {"a": 4.531, "b": 6.397, "c": 13.593}, "sites": [["Sc", "4g", 0, 0.2481, 0], ["Sc", "8l", 0, 0.251, 0.3342], ["Ni", "2b", 0, 0.5, 0.5], ["Rh", "2c", 0.5, 0.5, 0], ["Rh", "4i", 0, 0, 0.1665], ["Rh", "4j", 0.5, 0, 0.3337]], "relaxed_in": "r²SCAN", "starting_structure": "a calculated one from the Alexandria database"}, "values": {"unscreened_plasma_energy_of_free_electrons_eV": 4.43, "least_unscreened_plasma_energy_over_polarisations_eV": 3.73, "polarisation_of_plasmon_and_onset": "along a", "lowest_plasmon_eV": 11.14, "interband_onset_eV": null, "reflectance_percent": {"450 nm": 29, "550 nm": 42, "633 nm": 57, "650 nm": 59}, "permittivity_at_633_nm": {"ε1": -5.8, "ε2": 10}, "dip_in_reflectance": {"wavelength_nm": 440, "reflectance_percent": 28}, "interband_ε2": {"0.5 eV": 77, "0.75 eV": 37, "1 eV": 29, "1.25 eV": 21, "1.5 eV": 15, "2 eV": 9.4, "3 eV": 6.7, "5 eV": 13}, "plasmonic_quality_−ε1/ε2_at_633_nm": 0.57, "colour_CIELAB": {"L*": 72, "a*": 10, "b*": 19, "C*": 21}, "sunlight_absorbed_by_an_opaque_piece_percent": 41, "daylight_through_a_10_nm_film_percent": 48, "width_of_hyperbolic_range_eV": 0.0, "absorption_of_a_small_sphere_in_water_um2_per_um3": {"400 to 700 nm": 22, "700 to 1350 nm": 6.3}, "mean_interband_ε2_from_800_to_2500_nm": 31}, "ground_state": {"method": "r²SCAN", "program": "dft", "energy_above_hull_meV_per_atom": 12, "magnetic_order": "none"}, "notes_on_the_results": {"notes": ["The free electrons' plasma energy is 4.43 eV (4.8 along a, 3.7 along b and 4.7 along c). The plasmon is given for light polarised along a, where the crystal conducts best. That polarisation's ε₁ first rises through zero at 2.37 eV, but with an ε₂ of 6.5 that is too damped to count as a plasmon. The lowest zero that is sharp, or has little loss, is the plasmon at 11.14 eV.", "Up to 8 eV, the mean ε₂ of the transitions between bands has a local peak of 21 at 4.4 eV. For light polarised along a, the ε₂ of the transitions between bands is already over 1 at 0.3 eV, the lowest energy that is looked at, so no onset is given. A clear window, in which it stays under 1 just above the plasmon, is looked for only where the plasmon lies under 5 eV.", "Between 0.5 and 5 eV, a small sphere of it in water absorbs with its most prominent peak at 2.27 eV, where its cross-section for each volume is 32 μm² per μm³ and ε is −1.3 + 6.8i for the polarisation that absorbs most. By 5 eV that cross-section has risen further, to 40. The sphere's plasmon needs ε₁ near −3.5 and a small ε₂."]}, "run_times": {"this_property": ["r²SCAN single point with independent-particle optics (12 atoms, 320 k-points, 160-point k-mesh for the optics, 206 bands, k·p interpolation between the k-points): 3.2 min on 4 vCPUs (AMD EPYC)."]}}